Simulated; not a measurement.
{"formula": "NaBiO3", "space_group": "R-3", "property": "Seebeck coefficient against doping and temperature", "of": {"carriers": "electrons"}, "method": {"name": "Boltzmann equation at a constant relaxation time, on HSE06's bands with spin–orbit coupling, as our own script fitted them to its levels and r²SCAN's", "program": "The DFT code and BoltzTraP2 26.3.1", "known_error": "In our only tests with gaps over 1 eV in r²SCAN, on three oxides and TiCoSb, whose gaps reach 2.2 eV, it fell short of all 14 measured coefficients, typically by a third."}, "notes": ["BoltzTraP2 interpolated the bands from 94 k-points that symmetry leaves distinct, and misses further points near the edges by about 3 meV.", "Each mass is that of one parabolic band with as many electrons and the same conductivity or Seebeck coefficient.", "The values without an axis are for grains of all orientations side by side.", "While one sign of carrier conducts, the coefficient depends on how the relaxation time changes with energy, and not on its length. The second set of values has scattering in proportion to the density of states, which in doped crystals missed measurements by more, nearly always falling short, and sometimes had the wrong sign.", "The highest power factor is sought among the dopings of 10¹⁷ to 10²¹ per cm³ that give the coefficient the carriers' own sign, and leave the Fermi level within 0.5 eV of the gap.", "Doping only moves the Fermi level in the static crystal's bands, which is crude at 10²¹ per cm³. Phonon drag and polarons are left out, and whether the crystal can be so doped or so heated isn't calculated.", "The remaining notes are on the crystal's structure and ground state.", "The gap in r²SCAN is typically 20 to 30% too narrow, by our tests."], "caution": "Some of these results are doubtful; see the notes after them.", "structure": {"cell": {"a": 5.586, "c": 15.893}, "sites": [["Na", "6c", 0, 0, 0.1388], ["Bi", "6c", 0, 0, 0.3433], ["O", "18f", 0.0169, 0.3869, 0.9254]], "relaxed_in": "r²SCAN", "starting_structure": "a measured one from the Crystallography Open Database"}, "values": {"net_doping_per_cm3": [1e+18, 1e+19, 1e+20, 1e+21], "seebeck_coefficient_microvolt_per_K": {"300 K": [-375, -187, -57, null], "600 K": [-466, -272, -107, null], "900 K": [-521, -325, -147, null]}, "seebeck_coefficient_with_scattering_by_density_of_states_microvolt_per_K": {"300 K": [-324, -144, -32, null], "600 K": [-414, -221, -67, null], "900 K": [-466, -270, -98, null]}, "seebeck_coefficient_by_axis_microvolt_per_K": {"a": {"300 K": [-375, -188, -57, null], "600 K": [-467, -273, -108, null], "900 K": [-522, -326, -148, null]}, "c": {"300 K": [-374, -186, -56, null], "600 K": [-465, -270, -104, null], "900 K": [-518, -322, -143, null]}}, "conductivity_over_relaxation_time_1e18_per_ohm_m_s": {"300 K": [0.069, 0.69, 6.2, null], "600 K": [0.066, 0.65, 6.1, null], "900 K": [0.062, 0.62, 5.8, null]}, "conductivity_over_relaxation_time_by_axis_1e18_per_ohm_m_s": {"a": {"300 K": [0.077, 0.76, 6.9, null], "600 K": [0.073, 0.73, 6.8, null], "900 K": [0.07, 0.69, 6.5, null]}, "c": {"300 K": [0.054, 0.54, 4.8, null], "600 K": [0.051, 0.51, 4.6, null], "900 K": [0.048, 0.48, 4.4, null]}}, "fermi_level_above_the_conduction_band_bottom_eV": {"300 K": [-0.05, 0.02, 0.18, null], "600 K": [-0.15, -0.02, 0.17, null], "900 K": [-0.28, -0.09, 0.15, null]}, "conductivity_mass_in_electron_masses": {"300 K": [0.41, 0.41, 0.45, null], "600 K": [0.43, 0.43, 0.47, null], "900 K": [0.45, 0.45, 0.48, null]}, "seebeck_mass_in_electron_masses": {"300 K": [0.4, 0.4, 0.42, null], "600 K": [0.41, 0.41, 0.42, null], "900 K": [0.41, 0.42, 0.43, null]}, "highest_power_factor_over_relaxation_time_1e10_W_per_m_K2_s": {"300 K": 2.6, "600 K": 7.1, "900 K": 13}, "doping_at_that_power_factor_per_cm3": {"300 K": 2e+19, "600 K": 6e+19, "900 K": 1e+20}, "seebeck_coefficient_at_that_power_factor_microvolt_per_K": {"300 K": -136, "600 K": -134, "900 K": -137}, "gap_of_these_bands_eV": 2.66}, "ground_state": {"method": "r²SCAN", "program": "dft", "energy_above_hull_meV_per_atom": 0, "magnetic_order": "none"}, "notes_on_the_results": {"notes": ["The bands are r²SCAN's, corrected by a fit to HSE06's own levels at 73 k-points. Near the edges the fit misses a point that is left out of it by about 14 meV, on average.", "The bands have a gap of 2.66 eV, against a gap of 1.75 eV in r²SCAN with spin–orbit coupling.", "Within 0.3 eV of their bottom, the conduction bands have minima at Γ (one valley). Near the valence band's top the fit misses one of HSE06's own levels by 60 meV.", "A null Seebeck coefficient at one doping is where the Fermi level would lie over 0.5 eV beyond the gap, which wasn't calculated."]}, "run_times": {"this_property": ["r²SCAN+SOC single point with band energies, 4 runs (10 atoms, 4×4×4 k-mesh): from 8 s (bands at 15 k-points) to 11 s (bands at 73 k-points) on 16 vCPUs (AMD EPYC), summing to 36 s.", "r²SCAN+SOC single point with band energies, 2 runs (10 atoms, 4×4×4 k-mesh): 10 s (bands at 4 k-points) and 13 s (bands at 6 k-points) on 4 vCPUs (AMD EPYC).", "Gaussian-process model of a hybrid's correction to the bands, 4 runs: 1 to 3 s each on 4 vCPUs (Intel Xeon), summing to 8 s.", "HSE06+SOC single point with band energies, 3 runs (10 atoms, 3×3×3 k-mesh, light settings): from 58 s (bands at 20 k-points) to 1.8 min (bands at 27 k-points) on 16 vCPUs (AMD EPYC), summing to 3.9 min.", "BoltzTraP2, band interpolation and Boltzmann transport (10 atoms, 12 bands, 94 irreducible k-points): 7 s on 4 vCPUs (Intel Xeon).", "BoltzTraP2, band interpolation and search for valleys (10 atoms, 12 bands, 94 irreducible k-points): 3 s on 4 vCPUs (Intel Xeon).", "Together these used 75 vCPU-minutes."]}}